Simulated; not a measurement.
{"material": "amorphous Si₀.₉Sc₀.₁O₁.₉₅ on monolayer WS₂", "family": "amorphous insulators on monolayer channels", "design": {"channel": "WS2", "host": "Si", "guest": "Sc", "share": 0.1, "nitrogen": 0}, "what": "one cell of amorphous Si₀.₉Sc₀.₁O₁.₉₅", "formula": "Sc4O76Si35", "method": "Quenched from the melt with the learned potential PET-MAD, which also gave the vibrations, and relaxed with its cell in r²SCAN (our DFT code). The gap with vibrations is from one snapshot, so its difference from the gap at rest is noisy. A gap is at Γ. It passes over one filled level for every 20 anions, and up to as many empty ones that are spread over fewer than ten atoms. The optical permittivity is from r²SCAN in VASP.", "check_against_measurements": {"summary": "This method failed its check, against 20 barriers for holes by photoemission on MoS₂ and WS₂ of one or more layers. A change of insulator was 1.31 eV off (root mean square), where 0.5 was allowed and predicting no change gives 1.28. The values were 1.0 eV off, and the worst, one each of TiO₂ and ZnO, 2.5 eV. Three changes of channel on silica were 0.95 eV off, against 0.57. Six conduction edges by internal photoemission were from 0.4 eV too low to 1.4 eV too high. These figures are from before hydrogen was tethered to the anions in the melt. The channel's gap, which the barrier for electrons subtracts, is unchecked, as are the density, the permittivity and the bonds.", "properties": {}}, "caveats": ["By our own rule, a cell is partly crystallised if its cations' strongest Bragg peak is over half a perfect crystal's. Glassy ones have 0.15 to 0.4 of it, and some lie between.", "The hybrid's gaps of these glasses can miss those of real films by about 2 eV either way. Silica's is 9.9 eV against a measured 8.9 (Afanas'ev and Stesmans, 2000)."], "quench_ps": 13.8, "partly_crystallised": false, "density_g_cm3": 2.362, "optical_permittivity_zz": 2.296, "gap_ev": {"r2scan": 5.783, "hse06": 6.64, "dielectric_dependent_pbe0": 9.302, "dielectric_dependent_pbe0_with_vibrations": 9.036}, "cations": {"Sc": {"anions_around": 6.0, "median_bond_angstrom": 2.147}, "Si": {"anions_around": 4.029, "median_bond_angstrom": 1.623}}, "largest_force_left_ev_angstrom": 0.032, "structure_from_learned_potential": {"lattice_angstrom": [[11.887, 0.0, 0.0], [0.0, 11.887, 0.0], [0.0, 0.0, 11.887]], "sites_fractional": [["Si", 0.9651, 0.576, 0.5726], ["O", 0.481, 0.1801, 0.9771], ["O", 0.9046, 0.7465, 0.3365], ["O", 0.4654, 0.627, 0.562], ["O", 0.3226, 0.4675, 0.5261], ["O", 0.802, 0.8, 0.752], ["Si", 0.1473, 0.7602, 0.5207], ["Sc", 0.7065, 0.2774, 0.2137], ["O", 0.0088, 0.3053, 0.7007], ["Si", 0.7709, 0.2279, 0.4958], ["O", 0.3241, 0.5563, 0.9317], ["O", 0.0502, 0.2538, 0.4774], ["Si", 0.3512, 0.2158, 0.9849], ["Si", 0.4679, 0.8821, 0.7893], ["O", 0.385, 0.0977, 0.2894], ["O", 0.7398, 0.4035, 0.8998], ["O", 0.677, 0.6109, 0.8372], ["Si", 0.2549, 0.8551, 0.9182], ["O", 0.8468, 0.1697, 0.7541], ["O", 0.3473, 0.9773, 0.535], ["Si", 0.4666, 0.4353, 0.237], ["Si", 0.8736, 0.7479, 0.9797], ["O", 0.5606, 0.926, 0.2129], ["O", 0.0689, 0.8543, 0.2003], ["Si", 0.8004, 0.3148, 0.9856], ["Si", 0.2483, 0.6048, 0.8315], ["O", 0.9213, 0.6382, 0.9134], ["O", 0.7035, 0.2677, 0.3867], ["O", 0.9569, 0.8548, 0.953], ["O", 0.7588, 0.9399, 0.1387], ["O", 0.5376, 0.0557, 0.4734], ["O", 0.8048, 0.5661, 0.2618], ["O", 0.3066, 0.214, 0.1125], ["O", 0.4791, 0.3036, 0.466], ["Si", 0.2203, 0.9961, 0.5778], ["Si", 0.3352, 0.5889, 0.5793], ["O", 0.2032, 0.0318, 0.1555], ["O", 0.1116, 0.7989, 0.3977], ["O", 0.2922, 0.8642, 0.2602], ["Si", 0.3606, 0.3629, 0.4485], ["Si", 0.4063, 0.46, 0.981], ["O", 0.8567, 0.3248, 0.5384], ["Si", 0.2732, 0.1323, 0.2178], ["O", 0.7042, 0.214, 0.0091], ["O", 0.3007, 0.5776, 0.7108], ["O", 0.8424, 0.112, 0.4727], ["Si", 0.6065, 0.1412, 0.9423], ["Sc", 0.527, 0.1853, 0.3643], ["O", 0.0316, 0.461, 0.5458], ["O", 0.7296, 0.0019, 0.7017], ["Sc", 0.4353, 0.9011, 0.3261], ["Si", 0.5827, 0.6681, 0.3004], ["Si", 0.1774, 0.0833, 0.8234], ["Si", 0.6824, 0.745, 0.8043], ["O", 0.9177, 0.2844, 0.92], ["Si", 0.6632, 0.5121, 0.9278], ["O", 0.6305, 0.7317, 0.6732], ["O", 0.4959, 0.9865, 0.7026], ["Si", 0.9572, 0.2295, 0.802], ["Si", 0.8433, 0.9812, 0.4371], ["Si", 0.0163, 0.8764, 0.8326], ["O", 0.4143, 0.4701, 0.1154], ["Si", 0.0024, 0.6282, 0.8057], ["O", 0.1462, 0.9415, 0.8632], ["O", 0.6565, 0.1195, 0.2409], ["O", 0.0473, 0.6824, 0.5656], ["O", 0.0585, 0.1429, 0.836], ["O", 0.4768, 0.743, 0.324], ["O", 0.9551, 0.9563, 0.363], ["O", 0.5732, 0.8244, 0.8567], ["O", 0.8637, 0.7065, 0.1078], ["O", 0.6846, 0.6828, 0.3943], ["O", 0.3465, 0.344, 0.94], ["O", 0.6281, 0.1699, 0.8103], ["O", 0.1622, 0.8741, 0.5965], ["O", 0.5468, 0.5369, 0.2828], ["Si", 0.8157, 0.6483, 0.3734], ["O", 0.3708, 0.9162, 0.8813], ["O", 0.532, 0.4748, 0.9306], ["Si", 0.1973, 0.8969, 0.1723], ["O", 0.1182, 0.5614, 0.8337], ["O", 0.5446, 0.3229, 0.2264], ["O", 0.1778, 0.1923, 0.297], ["O", 0.7336, 0.9494, 0.3633], ["O", 0.2282, 0.8447, 0.0475], ["O", 0.9498, 0.9546, 0.7449], ["O", 0.8614, 0.5888, 0.4864], ["O", 0.2203, 0.0641, 0.6974], ["O", 0.4203, 0.7853, 0.7058], ["O", 0.6884, 0.2007, 0.602], ["O", 0.6501, 0.7068, 0.1808], ["O", 0.2702, 0.1356, 0.9049], ["O", 0.2671, 0.2681, 0.4798], ["Si", 0.1639, 0.1965, 0.4319], ["Si", 0.8307, 0.9136, 0.6836], ["O", 0.042, 0.7571, 0.7769], ["O", 0.8211, 0.3479, 0.1141], ["O", 0.5172, 0.849, 0.5224], ["O", 0.1586, 0.0694, 0.4835], ["Si", 0.7198, 0.1377, 0.7171], ["O", 0.9305, 0.5726, 0.705], ["Si", 0.5133, 0.7429, 0.611], ["Si", 0.6829, 0.9861, 0.2409], ["Si", 0.0064, 0.8371, 0.3211], ["Sc", 0.6376, 0.8749, 0.051], ["O", 0.7086, 0.5481, 0.0516], ["O", 0.6133, 0.0109, 0.9674], ["O", 0.2603, 0.6863, 0.5202], ["O", 0.8508, 0.9017, 0.5498], ["Si", 0.9886, 0.3336, 0.567], ["O", 0.7443, 0.7775, 0.9455], ["O", 0.2452, 0.7393, 0.8546], ["Si", 0.7597, 0.627, 0.1479], ["Si", 0.4816, 0.9764, 0.5649], ["O", 0.3594, 0.4093, 0.3182]]}, "structure_after_r2scan": {"lattice_angstrom": [[11.811, -0.19, -0.006], [-0.19, 12.028, 0.152], [-0.006, 0.152, 11.775]], "sites_fractional": [["Si", 0.9622, 0.5747, 0.577], ["O", 0.4844, 0.1882, 0.9714], ["O", 0.8997, 0.7465, 0.3398], ["O", 0.4606, 0.6319, 0.5645], ["O", 0.3248, 0.4668, 0.5258], ["O", 0.8043, 0.7978, 0.7507], ["Si", 0.1464, 0.7609, 0.5225], ["Sc", 0.7083, 0.2785, 0.2075], ["O", 0.0196, 0.3014, 0.6971], ["Si", 0.7772, 0.2235, 0.4907], ["O", 0.3276, 0.5547, 0.928], ["O", 0.056, 0.2635, 0.4709], ["Si", 0.3533, 0.2161, 0.9831], ["Si", 0.4692, 0.8826, 0.7898], ["O", 0.3871, 0.0973, 0.2927], ["O", 0.745, 0.4109, 0.8986], ["O", 0.674, 0.614, 0.8369], ["Si", 0.2561, 0.8536, 0.9198], ["O", 0.8534, 0.1646, 0.7502], ["O", 0.3454, 0.9883, 0.5348], ["Si", 0.4662, 0.4334, 0.2362], ["Si", 0.8718, 0.7466, 0.9815], ["O", 0.5603, 0.9245, 0.2099], ["O", 0.0669, 0.8511, 0.1989], ["Si", 0.8051, 0.3184, 0.9807], ["Si", 0.2453, 0.6056, 0.8335], ["O", 0.9158, 0.6377, 0.9182], ["O", 0.7085, 0.265, 0.3816], ["O", 0.9581, 0.8525, 0.9535], ["O", 0.7591, 0.9477, 0.1355], ["O", 0.5426, 0.0575, 0.4707], ["O", 0.797, 0.5656, 0.2673], ["O", 0.3122, 0.2113, 0.1127], ["O", 0.4837, 0.3063, 0.4682], ["Si", 0.2179, 0.9976, 0.5796], ["Si", 0.3295, 0.5883, 0.577], ["O", 0.204, 0.0296, 0.1601], ["O", 0.1073, 0.806, 0.4014], ["O", 0.2909, 0.8622, 0.2655], ["Si", 0.3639, 0.3618, 0.4528], ["Si", 0.4056, 0.4572, 0.978], ["O", 0.8613, 0.3209, 0.5371], ["Si", 0.2757, 0.1302, 0.2201], ["O", 0.7071, 0.2164, 0.0053], ["O", 0.2889, 0.5797, 0.7084], ["O", 0.8508, 0.1139, 0.4643], ["Si", 0.6072, 0.1427, 0.9401], ["Sc", 0.5278, 0.1894, 0.3644], ["O", 0.0308, 0.4654, 0.5469], ["O", 0.733, 0.9967, 0.7062], ["Sc", 0.4379, 0.8961, 0.3279], ["Si", 0.5782, 0.6668, 0.3022], ["Si", 0.178, 0.0812, 0.8257], ["Si", 0.6811, 0.7474, 0.8052], ["O", 0.9199, 0.2865, 0.9131], ["Si", 0.6637, 0.5121, 0.9273], ["O", 0.6264, 0.7415, 0.6725], ["O", 0.4992, 0.986, 0.7003], ["Si", 0.963, 0.2269, 0.8003], ["Si", 0.8448, 0.9842, 0.4317], ["Si", 0.0179, 0.8729, 0.8314], ["O", 0.4135, 0.4679, 0.1135], ["Si", 0.999, 0.627, 0.8112], ["O", 0.148, 0.9384, 0.864], ["O", 0.6524, 0.1218, 0.2345], ["O", 0.0441, 0.683, 0.5699], ["O", 0.0604, 0.1401, 0.8403], ["O", 0.4739, 0.7399, 0.3252], ["O", 0.9536, 0.9568, 0.3552], ["O", 0.5738, 0.8255, 0.8583], ["O", 0.8607, 0.7066, 0.1118], ["O", 0.6798, 0.6815, 0.3979], ["O", 0.3424, 0.3431, 0.9376], ["O", 0.6334, 0.1665, 0.8062], ["O", 0.1671, 0.8715, 0.5996], ["O", 0.5419, 0.5366, 0.2857], ["Si", 0.8103, 0.6468, 0.3781], ["O", 0.3729, 0.9163, 0.8811], ["O", 0.5329, 0.468, 0.9282], ["Si", 0.1976, 0.8956, 0.1751], ["O", 0.1136, 0.5622, 0.8433], ["O", 0.5471, 0.3267, 0.2252], ["O", 0.1825, 0.1905, 0.2985], ["O", 0.7312, 0.9552, 0.3608], ["O", 0.2311, 0.8465, 0.0507], ["O", 0.9559, 0.9522, 0.7409], ["O", 0.856, 0.5862, 0.4919], ["O", 0.2199, 0.0634, 0.6991], ["O", 0.4167, 0.7868, 0.7085], ["O", 0.6936, 0.1894, 0.5962], ["O", 0.6466, 0.7061, 0.1808], ["O", 0.2736, 0.1316, 0.9064], ["O", 0.2721, 0.2628, 0.4867], ["Si", 0.1653, 0.197, 0.4338], ["Si", 0.8335, 0.9129, 0.6822], ["O", 0.0416, 0.7551, 0.7791], ["O", 0.8273, 0.3503, 0.1098], ["O", 0.5056, 0.8532, 0.519], ["O", 0.15, 0.0712, 0.4889], ["Si", 0.725, 0.1309, 0.7154], ["O", 0.9279, 0.568, 0.7109], ["Si", 0.5073, 0.7478, 0.6115], ["Si", 0.6813, 0.9914, 0.2364], ["Si", 0.0027, 0.8381, 0.3208], ["Sc", 0.6382, 0.8765, 0.0495], ["O", 0.703, 0.547, 0.0548], ["O", 0.6058, 0.0137, 0.9691], ["O", 0.2557, 0.6843, 0.5146], ["O", 0.85, 0.9055, 0.5469], ["Si", 0.9942, 0.3354, 0.5641], ["O", 0.7431, 0.7778, 0.9465], ["O", 0.2455, 0.7377, 0.8609], ["Si", 0.7538, 0.6263, 0.1507], ["Si", 0.4798, 0.9805, 0.5625], ["O", 0.3586, 0.4024, 0.3186]]}, "run_times": ["r²SCAN and HSE06 on the channel in our DFT code, 2 runs (3 to 12 atoms): 22 to 28 s each on 16 vCPUs (AMD EPYC, Intel Xeon).", "melt, quench and vibrations of the glass with PET-MAD, 6 runs (115 atoms): 929 to 3,135 s each on 4 vCPUs (AMD EPYC, Intel Xeon).", "r²SCAN relaxation of the glass in our DFT code, 6 runs (115 atoms): 183 to 496 s each on 16 vCPUs (AMD EPYC, Intel Xeon).", "levels of the glass in our DFT code, once with HSE06 and twice with dielectric-dependent PBE0, 6 runs (115 atoms): 244 to 432 s each on 16 vCPUs (AMD EPYC, Intel Xeon).", "melt and quench of the film with PET-MAD, 16 runs (139 atoms): 1,006 to 2,471 s each on 4 vCPUs (AMD EPYC, Intel Xeon).", "relaxation of the sheet on the film with PET-MAD and D3, 16 runs (175 atoms): 314 to 818 s each on 4 vCPUs (AMD EPYC, Intel Xeon).", "r²SCAN+rVV10 relaxation of the stack in our DFT code, 16 runs (175 atoms): 59 to 220 s each on 16 vCPUs (AMD EPYC, Intel Xeon)."]}